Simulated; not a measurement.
{"formula": "K2ZnSi2O6", "space_group": "C222_1", "property": "lattice thermal conductivity", "of": {"temperature_K": 300}, "method": {"name": "the phonons' Boltzmann equation with three-phonon, four-phonon and isotope scattering, and wave-like tunnelling between branches, on forces from r²SCAN", "program": "The DFT code, phono3py 4.13 and FourPhonon 1.3, with our own scripts for the force constants", "known_error": "In our test of r²SCAN near 300 K on 44 crystals that are bonded in three dimensions, it lay typically 13% above single crystals' measured values and 50% above polycrystals', and one in ten was off by a factor of 2."}, "notes": ["The conductivity is a mean over directions, for the perfect lattice as it is at 0 K, whether or not that survives to this temperature.", "The force constants were fitted to the forces in 70 randomly displaced supercells, with Born charges found by perturbation theory with r²SCAN.", "The strongest bonds set the cubic forces' share, which says little of a loosely held atom.", "The carriers' medians are weighted by the heat that each mode carries, and that of the free path needn't be the product of the other two. These medians follow whichever modes still carry the heat, so more scattering can raise them.", "Branches are counted from the lowest at each wavevector.", "The phonons' mesh has 350 wavevectors, and a listed mode's share of the heat is that of all its equivalent wavevectors together. The modes nearest Γ also stand for the longer waves that the mesh misses, so their shares, and those of the lowest frequencies, depend on the mesh. The four-phonon rates are sampled at random, so the lifetime and share of a mode that is scattered mostly that way can be far off.", "Tunnelling between branches is in the conductivity, and is left out of the shares of the heat and of the medians.", "An element's sites are numbered in the order in which the structure lists them.", "Wavevectors q are in the reciprocal axes of the conventional cell.", "The remaining notes are on the crystal's structure and ground state.", "The gap in r²SCAN is typically 20 to 30% too narrow, by our tests."], "values": {"conductivity_W_per_m_K": 1.5, "conductivity_by_axis_W_per_m_K": {"a": 1.1, "b": 1.3, "c": 1.9}, "isotopically_pure_conductivity_W_per_m_K": 1.5, "conductivity_in_100_nm_grains_W_per_m_K": 1.3, "conductivity_by_axis_within_one_100_nm_grain_W_per_m_K": {"a": 1.0, "b": 1.2, "c": 1.8}, "frequency_below_which_heat_is_carried_in_100_nm_grains_cm-1": {"50%": 75, "90%": 438}, "percent_of_heat_by_the_lowest_three_branches_in_100_nm_grains": 45, "lattice_thermal_diffusivity_mm2_per_s": 0.7, "isochoric_heat_capacity_MJ_per_m3_K": 2.08, "heat_carriers": {"median_free_path_nm": 4.5, "median_speed_km_per_s": 2.2, "median_lifetime_ps": 2.5, "percent_of_heat_capacity_that_carries_half_the_heat": 2.0}, "frequency_below_which_heat_is_carried_cm-1": {"50%": 65, "90%": 432}, "percent_of_heat_by_frequency_cm-1": {"0 to 100": 65, "100 to 200": 12, "200 to 300": 8, "300 to 400": 5, "400 to 500": 6, "500 to 600": 1, "over 600": 4}, "percent_of_heat_by_branch": {"1": 20, "2": 17, "3": 13, "4": 8, "5": 3, "6": 2, "7 to 66": 38}, "modes_that_carry_the_most_heat": [{"branch": 3, "at": "q = (0, 1/5, 0)", "equivalent_wavevectors": 2, "frequency_cm-1": 41, "speed_km_per_s": 5.8, "lifetime_ps": 7.1, "percent_of_heat": 3.1}, {"branch": 2, "at": "q = (0, 0, 1/5)", "equivalent_wavevectors": 2, "frequency_cm-1": 23, "speed_km_per_s": 3.4, "lifetime_ps": 18, "percent_of_heat": 2.3}, {"branch": 1, "at": "q = (1/7, 1/5, 0)", "equivalent_wavevectors": 4, "frequency_cm-1": 26, "speed_km_per_s": 2.5, "lifetime_ps": 15, "percent_of_heat": 2.2}, {"branch": 3, "at": "q = (1/7, 0, 0)", "equivalent_wavevectors": 2, "frequency_cm-1": 32, "speed_km_per_s": 4.0, "lifetime_ps": 9.3, "percent_of_heat": 2.1}, {"branch": 1, "at": "q = (1/7, 1/5, 1/5)", "equivalent_wavevectors": 8, "frequency_cm-1": 31, "speed_km_per_s": 2.4, "lifetime_ps": 8.7, "percent_of_heat": 2.0}, {"branch": 2, "at": "q = (1/7, 0, 0)", "equivalent_wavevectors": 2, "frequency_cm-1": 27, "speed_km_per_s": 3.4, "lifetime_ps": 12, "percent_of_heat": 2.0}, {"branch": 4, "at": "q = (1/7, 1/5, 0)", "equivalent_wavevectors": 4, "frequency_cm-1": 52, "speed_km_per_s": 4.5, "lifetime_ps": 3.7, "percent_of_heat": 1.7}, {"branch": 1, "at": "q = (1/7, 0, 1/5)", "equivalent_wavevectors": 4, "frequency_cm-1": 28, "speed_km_per_s": 2.5, "lifetime_ps": 11, "percent_of_heat": 1.7}], "heat_capacity_weighted_anharmonic_linewidth_percent_of_frequency": 3.3, "cubic_forces_at_classical_thermal_displacements_percent_of_harmonic": 15, "four_phonon_percent_of_heat_carrying_phonons_scattering": 22, "tunnelling_percent_of_conductivity": 26}, "structure": {"cell": {"a": 6.297, "b": 9.543, "c": 10.438}, "sites": [["K", "8c", 0.1089, 0.1736, 0.4248], ["Zn", "4b", 0, 0.8057, 0.25], ["Si", "8c", 0.1528, 0.4835, 0.637], ["O", "4a", 0.4844, 0, 0], ["O", "4b", 0, 0.451, 0.25], ["O", "8c", 0.1385, 0.0794, 0.8765], ["O", "8c", 0.2006, 0.3208, 0.6644]], "relaxed_in": "r²SCAN", "starting_structure": "a measured one from the Crystallography Open Database"}, "ground_state": {"method": "r²SCAN", "program": "dft", "energy_above_hull_meV_per_atom": 0, "magnetic_order": "none"}, "notes_on_the_results": {"notes": ["The conductivity would be 25% higher without four-phonon scattering, and unchanged in the relaxation-time approximation.", "Our own correction for the longest sound waves, which phono3py's mesh samples poorly, gives 9% of the conductivity.", "The grains' walls are taken to scatter every phonon. The conductivity in grains includes 0.39 W/(m K) of tunnelling, which was calculated again with the walls' scattering added to the modes' widths. The values by axis within one grain include tunnelling.", "Tunnelling isn't calculated again for the mean values without four-phonon scattering and with one isotope of each element, but is held at 0.38 W/(m K).", "By the fitted force constants, the lowest optical mode at Γ is 40 cm⁻¹, with 41% of its kinetic energy on O (20% on O2 and 11% on O4), 23% on K, 20% on Zn and 15% on Si; and the lowest mode of the waves that double the cell, at q = (0, 0, 1/2), is 42 cm⁻¹, with 33% of its kinetic energy on K, 29% on O (10% on O4), 23% on Zn and 14% on Si. A mode can be low because its atoms are heavy, so these shares needn't show which atom is held most loosely.", "A separate calculation of its harmonic spectrum, by frozen waves, found no imaginary mode at its own wavevectors."]}, "run_times": {"this_property": ["Drawing of randomly displaced supercells: 2 s on 4 vCPUs (AMD EPYC).", "r²SCAN single point, 18 runs: from 15 s to 26 s (both of those: 88 atoms, 2 k-points) on 4 vCPUs (AMD EPYC), summing to 6.1 min.", "r²SCAN single point, 56 runs: from 10 s (110 atoms, 2 k-points) to 29 s (110 atoms, 6 k-points) on 16 vCPUs (AMD EPYC), summing to 15 min.", "r²SCAN DFPT permittivity and Born charges with their ground state (22 atoms, 32 k-points, further k-points of its own for the field's response): 18 s on 16 vCPUs (AMD EPYC).", "phono3py and FourPhonon, phonon Boltzmann transport with three-phonon scattering and randomly sampled four-phonon processes, after a fit of force constants to given forces (22 atoms, 350 three-phonon q-points): 5.2 min on 16 vCPUs (Intel Xeon).", "Together these used 5.8 vCPU-hours."]}}